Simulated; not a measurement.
{"formula": "Ca2Ag2F7", "space_group": "C2/m", "property": "electric field gradients and quadrupole couplings", "method": {"name": "r²SCAN", "program": "dft", "known_error": "In our tests on 74 crystals, none a known magnet or with a U, 83 quadrupole couplings lay typically 10% from the measured ones, but small ones can be far off, and in four salts with nearly degenerate d orbitals Fe's Mössbauer splittings were mostly 1.6 to 3 times too large."}, "notes": ["The gradients are for atoms at rest. Vzz is the tensor's principal value of largest size. A coupling is the size of eQVzz/h, for the isotope's tabulated quadrupole moment Q (Stone, IAEA, INDC(NDS)-0833, 2021). A site's number counts its element's sites in the structure's order.", "The gradients are those of the magnetic state, whose order, uneven filling of the orbitals or slight distortion can give a site a gradient or an asymmetry that the structure's symmetry forbids. Where it makes a site's atoms differ, the largest is given. An NQR line leaves out the hyperfine field of that order, which would split it.", "The remaining notes are on the crystal's structure and ground state.", "Without a U, r²SCAN can turn an insulating oxide or halide with moments into a metal.", "r²SCAN can give a metal moments that are too large, or that the real one lacks, and can choose the wrong order."], "caution": "Some of these results are doubtful; see the notes after them.", "values": {"sites": {"Ag": {"Vzz_1e21_V_per_m2": -4.04, "asymmetry": 0.51}, "Ca": {"Vzz_1e21_V_per_m2": -2.36, "asymmetry": 0.28, "Vzz_axis": "along a (towards a neighbouring F)", "isotope": "43Ca", "quadrupole_coupling_size_MHz": 2.32, "highest_NQR_line_MHz": 0.494}, "F1": {"Vzz_1e21_V_per_m2": -1.48, "asymmetry": 0.5}, "F2": {"Vzz_1e21_V_per_m2": 2.38, "asymmetry": 0.9}, "F3": {"Vzz_1e21_V_per_m2": 8.37, "asymmetry": 0.19}}}, "structure": {"cell": {"a": 8.106, "b": 7.384, "c": 5.498, "beta": 96.14}, "sites": [["Ag", "4g", 0, 0.2412, 0], ["Ca", "4i", 0.274, 0, 0.5033], ["F", "2c", 0, 0, 0.5], ["F", "4i", 0.4788, 0, 0.254], ["F", "8j", 0.2221, 0.2449, 0.2431]], "relaxed_in": "r²SCAN", "starting_structure": "a calculated one from the Alexandria database"}, "ground_state": {"method": "r²SCAN", "program": "dft", "energy_above_hull_meV_per_atom": 107, "magnetic_order": "ferromagnetic", "kind_of_order_is_decided_in_this_method": false}, "notes_on_the_results": {"notes": ["At Ag, F1, F2 and F3, a coarser mesh of k-points may change the gradient by up to a quarter, or by 0.04 × 10²¹ V/m² where it is small.", "Where the asymmetry is near 1, Vzz's sign and axis say little.", "The remaining notes are on the crystal's structure and ground state.", "The magnetic order is undecided, since the lowest states are too close to rank with confidence."]}, "run_times": {"this_property": ["r²SCAN single point with electric field gradients, 2 runs (11 atoms, spin-polarised): 29 s (540 k-points) and 64 s (1,152 k-points) on 16 vCPUs (AMD EPYC)."]}}